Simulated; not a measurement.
{"formula": "Y2ScRu", "space_group": "Imm2", "property": "electric field gradients and quadrupole couplings", "method": {"name": "r²SCAN", "program": "dft", "known_error": "In our tests on 74 crystals, 83 quadrupole couplings of various elements lay typically 10% from the measured ones, and within 25% four times in five, though small ones can be far off."}, "notes": ["The gradients are for atoms at rest. Vzz is the tensor's principal value of largest size. A coupling is the size of eQVzz/h, for the isotope's tabulated quadrupole moment Q (Stone, IAEA, INDC(NDS)-0833, 2021). A site's number counts its element's sites in the structure's order."], "caution": "Some of these results are doubtful; see the notes after them.", "values": {"sites": {"Y1": {"Vzz_1e21_V_per_m2": 6.75, "asymmetry": 0.21}, "Y2": {"Vzz_1e21_V_per_m2": -6.03, "asymmetry": 0.65}, "Sc": {"Vzz_1e21_V_per_m2": 3.18, "asymmetry": 0.09, "Vzz_axis": "along b", "isotope": "45Sc", "quadrupole_coupling_size_MHz": 16.9, "highest_NQR_line_MHz": 3.63}, "Ru": {"Vzz_1e21_V_per_m2": -8.64, "asymmetry": 0.9, "isotope": "101Ru", "quadrupole_coupling_size_MHz": 96.1, "highest_NQR_line_MHz": 25.9}}}, "structure": {"cell": {"a": 3.485, "b": 5.196, "c": 10.715}, "sites": [["Y", "2a", 0, 0, 0], ["Y", "2b", 0, 0.5, 0.1997], ["Sc", "2a", 0, 0, 0.3915], ["Ru", "2b", 0, 0.5, 0.7091]], "relaxed_in": "r²SCAN", "starting_structure": "a calculated one from the Alexandria database"}, "ground_state": {"method": "r²SCAN", "program": "dft", "energy_above_hull_meV_per_atom": 90, "magnetic_order": "none"}, "notes_on_the_results": {"notes": ["At Y1, Y2 and Ru, a coarser mesh of k-points may change the gradient by up to a quarter, or by 0.04 × 10²¹ V/m² where it is small.", "Where the asymmetry is near 1, Vzz's sign and axis say little.", "The remaining notes are on the crystal's structure and ground state.", "Another structure of this formula, one from Alexandria in space group Pnma, lies 70 meV per atom below the crystal."]}, "run_times": {"this_property": ["r²SCAN single point with electric field gradients, 2 runs (4 atoms): 15 s (4,096 k-points) and 52 s (11,664 k-points) on 16 vCPUs (Intel Xeon)."]}}